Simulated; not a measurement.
{"formula": "Sr4MgIn3", "space_group": "R-3m", "property": "relaxed structure and formation energy", "method": {"name": "r²SCAN", "program": "dft", "known_error": "On alloys and other crystals with few anions or none in our tests, it missed measured formation enthalpies by 0.05 eV per atom and volumes by 1.5% on average. Its competing phases and elements may have used any of our builds. Put on one zero, their energies agreed within 0.13 meV per atom in nine of ten, but about one magnetic run in fifty ended in another state."}, "notes": ["A learned potential took the relaxation's first steps, and DFT finished it. No distortion of lower symmetry was looked for, except any that an order of spins or orbitals brings, so the crystal may be unstable against one.", "The hull is built from a list of measured and predicted phases of these elements, in the same method. Most of those were relaxed by a learned potential and then loosely by DFT, which in a few left the potential's cell as it was.", "The states at the Fermi level are averaged over about 0.1 eV.", "A label such as Sr1 counts that element's sites, in the structure's order.", "The formation energy is relative to fcc Sr (ferromagnetic in r²SCAN, unlike the real metal; the moments lower that metal by about 8 meV per Sr atom), hcp Mg and tetragonal In.", "Our list of phases has no other structure of this formula, so none was compared."], "values": {"formation_energy_eV_per_atom": -0.434, "energy_above_hull_meV_per_atom": 29, "cohesive_energy_eV_per_atom": 2.44, "band_gap_eV": 0.0, "states_at_fermi_level_per_eV_per_atom": 0.49, "unenhanced_sommerfeld_coefficient_mJ_per_K2_per_mol_of_atoms": 1.16, "density_g_per_cm3": 4.39, "volume_Å3_per_atom": 34.01, "magnetic_order": "none", "dimensions_of_bonding": 3, "is_polar": false, "nearest_neighbours_Å": {"Sr–In": 3.46, "Sr–Mg": 3.56}, "neighbours": {"Sr1": "7 In (3 at 3.51, 1 at 3.56 and 3 at 3.59 Å), 1 Mg at 3.60 Å and 6 Sr (3 at 4.01 and 3 at 4.08 Å)", "Sr2": "5 In (1 at 3.46, 3 at 3.48 and 1 at 3.51 Å), 3 Mg at 3.56 Å and 6 Sr (3 at 4.08 and 3 at 4.17 Å)", "Mg": "8 Sr (6 at 3.56 and 2 at 3.60 Å)", "In1": "8 Sr (2 at 3.46 and 6 at 3.51 Å) [cube]", "In2": "8 Sr at 3.48 to 3.59 Å"}, "lowest_mixture_of_other_formulas": [{"formula": "Sr3In2", "space_group": "C2/c", "share_of_atoms": 0.625, "formation_energy_eV_per_atom": -0.484, "structure_is_by_analogy": true}, {"formula": "SrMgIn", "space_group": "P4/nmm", "share_of_atoms": 0.375, "formation_energy_eV_per_atom": -0.428, "structure_is_by_analogy": true}], "energy_above_that_mixture_meV_per_atom": 29}, "structure": {"cell": {"a": 5.772, "c": 28.286}, "sites": [["Sr", "6c", 0, 0, 0.1273], ["Sr", "6c", 0, 0, 0.3775], ["Mg", "3a", 0, 0, 0], ["In", "3b", 0, 0, 0.5], ["In", "6c", 0, 0, 0.2533]], "relaxed_in": "r²SCAN", "before_relaxation": {"source": "a calculated one from the Alexandria database", "space_group": "R-3m", "cell": {"a": 5.783, "c": 28.367}, "sites": [["Sr", "6c", 0, 0, 0.1269], ["Sr", "6c", 0, 0, 0.377], ["Mg", "3a", 0, 0, 0], ["In", "3b", 0, 0, 0.5], ["In", "6c", 0, 0, 0.2527]]}}, "notes_on_the_results": {"notes": ["The relaxed crystal is itself among the listed phases, one from Alexandria.", "No lower state came from starting with parallel or opposed spins."]}, "run_times": {"relaxation_and_ground_state": ["The learned potential PET-MAD, first guess at the structure, which DFT may not use (8 atoms): 13 s on 4 vCPUs (Intel Xeon).", "r²SCAN single point, 10 runs: from 4 s (8 atoms, 108 k-points, light settings) to 46 s (16 atoms, 54 k-points, spin-polarised, light settings) on 4 vCPUs, summing to 3.1 min.", "r²SCAN single point (16 atoms, 98 k-points, spin-polarised, light settings): 5 s on 16 vCPUs (Intel Xeon 6975P-C).", "r²SCAN relaxation (8 atoms, 196 k-points, 3 steps): 9 s on 4 vCPUs (AMD EPYC).", "r²SCAN single point with band energies (8 atoms, 196 k-points, bands at 98 k-points): 37 s on 4 vCPUs (Intel Xeon Platinum 8259CL).", "Together these used 18 vCPU-minutes."]}}